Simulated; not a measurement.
{"material": "P6₃/mmc Ti₂AlN(0001) on Fm-3m TbTe(100)", "family": "joints between two conductors", "design": {"substrate": "TbTe", "film": "Ti2AlN", "fit": 1}, "method": "One abrupt interface between two stoichiometric slabs in vacuum, at 0 K, with the film strained to the substrate. Indices are on the axes of each space group's standard setting. Each crystal was relaxed beforehand in r²SCAN+rVV10 in VASP. The learned potential PET-MAD ranked its faces and endings, and with D3 chose the arrangement, and but for magnetic metals and some other magnets set the film's thinning and inner displacements and each slab's far face, which DFT holds as they are. r²SCAN+rVV10 in our DFT code (PAW, 480 eV, dipole correction) relaxed up to 6 Å on each side of the interface, and the same atoms of each slab alone, for up to three pairs of endings. The values are those of the pair with the highest work of separation less the cost of its two cuts, which is the potential's less what the bare slabs gain in DFT.", "check_against_measurements": {"summary": "The works were compared with published values for 30 pairs. The 6 pairs of solid elements, whose values rest on estimated surface energies, were 0.27 J/m² off (root mean square), but the 24 of a metal on a carbide, nitride or boride, mostly measured as liquid drops and then raised by 28% (the median by which the solid metals' calculated surface energies exceed their liquids' measured surface tensions), were 1.3 J/m² too high on average, and their differences hardly beat predicting none (1.15 against 1.26 J/m²). The work functions of 41 faces, nearly all of elements, were 0.31 eV off, and 0.11 eV too low on average. Works between other compounds, and the distance, are unchecked. About a fifth of the library was added after this comparison: most of its magnets, ordered alloys and semimetals, every crystal of over 24 atoms, and those with Pr, Nd or a noble gas.", "properties": {"work of separation": {"bar": "missed, with an error in a change of 1.18 J/m², against a bar of 0.45 and 1.44 for predicting no change", "least_change_taken_as_resolved": "1.45 J/m²"}, "contact potential": {"bar": "missed, with an error in a change of 0.41 eV, against a bar of 0.30 and 0.82 for predicting no change", "least_change_taken_as_resolved": "0.45 eV"}}}, "known_limit": "Where our DFT code holds a lanthanide's 4f shell in the core, it uses pslibrary's PAW files with an added f projector. That projector was set by agreement with VASP, so a repeat in VASP isn't wholly independent.", "warnings": ["The 4f electrons of Tb are held in the core, as for a trivalent atom, by pslibrary's PAW files with an added f projector that was set by agreement with VASP.", "Nothing tests how far the two crystals would react in time, or whether this interface could be grown. Other faces, endings or oxygen contents can give very different values."], "substrate": {"formula": "TbTe", "space_group": "Fm-3m", "lattice_lengths_A": [6.145, 6.145, 6.145], "face": "(100)", "cells_in_the_ending": 1, "outer_planes_before_relaxing": "TbTe, TbTe at 3.1 Å", "on_the_relaxed_bare_face": "each element's outermost atom lies at a depth of 0.0 Å for Te and 0.7 Å for Tb", "bare_work_function_eV": 3.29}, "film": {"formula": "Ti2AlN", "space_group": "P6_3/mmc", "lattice_lengths_A": [2.975, 2.975, 13.605], "face": "(0001)", "cells_in_the_ending": 1, "outer_planes_before_relaxing": "Ti, N at 1.2 Å, Ti at 2.3 Å", "on_the_relaxed_bare_face": "each element's outermost atom lies at a depth of 0.0 Å for Ti, 1.1 Å for N and 4.5 Å for Al", "note": "The lattice lengths are the unstrained crystal's, and the bare levels the strained film's.", "bare_work_function_eV": 4.91}, "fit": "12 cells of Ti₂AlN(0001) on 5 of TbTe(100), with [11-20] along [001], in 94.4 Å² and 136 atoms; the film is strained by +3.3% and −0.6% in the plane and −0.6% along its normal", "values": {"work_of_separation_J_per_m2": 2.29, "shortest_distance_across_A": 2.71, "contact_potential_eV": 1.62}, "standard_errors": {}, "definitions": {"work_of_separation_J_per_m2": "The energy to part the interface into two relaxed slabs, with the film still strained.", "shortest_distance_across_A": "The shortest distance between an atom of the substrate and one of the film.", "contact_potential_eV": "The film's work function less the substrate's, on the bare faces that join."}, "search": ["the learned potential PET-MAD, with D3's dispersion, relaxed 32 placings of 2 pairs of endings, and has a work of separation of 2.46 J/m² for this one", "TbTe ends, before relaxing and in one cell of its face, in TbTe, TbTe at 3.1 Å", "Ti₂AlN ends, before relaxing and in one cell of its face, in Ti, N at 1.2 Å, Ti at 2.3 Å", "the potential has no spin, and was given Y in place of Tb"], "other_endings": ["in the same DFT with Ti₂AlN ending in Al, Ti at 2.2 Å, which ranks 1.04 J/m² behind: contact potential +0.77 eV and work of separation 1.26 J/m², with a bare work function of 4.05 eV for Ti₂AlN and Al–Tb nearest across (its joined cell's furthest atom, of Tb, moved 0.88 Å; less sure, for a slab that may have changed form)"], "bonding": "shortest distance across 2.71 Å (Ti–Te, the film's atom first); contacts within 1.17 times their covalent radii and 0.7 Å of both atoms' shortest: Ti–Te 14.8 per nm² at 2.71–3.39 Å, Ti–Tb 11.7 per nm² at 3.09–3.42 Å", "structure": {"cell_A": [[4.345, 4.345, 0.0], [-13.036, 8.691, 0.0], [0.0, 0.0, 38.4]], "symbols": "Tb Te Tb Te Tb Te Tb Te Tb Te Tb Te Tb Te Tb Te Tb Te Tb Te Tb Te Tb Te Tb Te Tb Te Tb Te Tb Te Tb Te Tb Te Tb Te Tb Te Al Ti N Ti Al Ti N Ti Al Ti N Ti Al Ti N Ti Al Ti N Ti Al Ti N Ti Al Ti N Ti Al Ti N Ti Al Ti N Ti Al Ti N Ti Al Ti N Ti Al Ti N Ti Al Ti N Ti Al Ti N Ti Al Ti N Ti Al Ti N Ti Al Ti N Ti Al Ti N Ti Al Ti N Ti Al Ti N Ti Al Ti N Ti Al Ti N Ti Al Ti N Ti Al Ti N Ti", "substrate_atoms": 40, "positions_from_the_learned_potential_A": [[-6.5, 10.82, 8.15], [-8.68, 8.65, 7.53], [-8.67, 8.65, 10.64], [-6.5, 10.82, 11.09], [-6.52, 10.82, 14.32], [-8.71, 8.64, 13.82], [-8.36, 9.02, 16.87], [-6.24, 11.25, 17.33], [-2.16, 6.48, 8.15], [-4.33, 4.3, 7.53], [-4.33, 4.3, 10.64], [-2.15, 6.48, 11.09], [-2.23, 6.43, 14.35], [-4.4, 4.25, 13.83], [-4.03, 4.68, 16.9], [-1.76, 6.77, 17.34], [-6.5, 6.48, 8.15], [-4.33, 8.65, 7.53], [-4.33, 8.65, 10.64], [-6.5, 6.48, 11.09], [-6.45, 6.55, 14.35], [-4.27, 8.73, 13.82], [-4.69, 8.32, 16.91], [-6.91, 6.16, 17.3], [-10.85, 10.82, 8.15], [-8.68, 12.99, 7.53], [-8.67, 12.99, 10.64], [-10.85, 10.82, 11.09], [-10.84, 10.87, 14.27], [-13.0, 8.68, 13.77], [4.32, 4.36, 16.79], [2.17, 2.17, 17.27], [-2.16, 2.13, 8.15], [0.02, 4.3, 7.53], [0.02, 4.3, 10.64], [-2.15, 2.13, 11.09], [-2.15, 2.16, 14.29], [0.03, 4.35, 13.8], [-0.27, 4.01, 16.83], [-2.45, 1.84, 17.31], [-1.32, 6.69, 30.87], [-5.17, 4.02, 28.66], [-2.52, 7.88, 27.5], [-1.31, 6.67, 26.35], [-5.16, 4.0, 24.16], [-1.31, 6.66, 21.94], [-2.53, 7.88, 20.83], [-5.17, 4.02, 19.73], [-3.5, 4.52, 30.87], [-3.0, 6.19, 28.66], [-4.69, 5.71, 27.5], [-3.48, 4.49, 26.35], [-2.99, 6.17, 24.16], [-3.47, 4.49, 21.97], [-4.7, 5.7, 20.86], [-3.07, 6.19, 19.7], [1.57, 5.96, 30.87], [-2.28, 3.29, 28.66], [-3.97, 2.81, 27.5], [1.59, 5.94, 26.35], [-2.26, 3.28, 24.16], [1.59, 5.94, 21.92], [-3.97, 2.82, 20.81], [-2.28, 3.34, 19.67], [2.3, 3.07, 30.87], [2.79, 4.74, 28.66], [1.1, 4.26, 27.5], [2.31, 3.05, 26.35], [2.81, 4.73, 24.16], [2.31, 3.04, 21.93], [1.1, 4.25, 20.79], [2.8, 4.74, 19.66], [-0.6, 3.79, 30.87], [-0.1, 5.47, 28.66], [-1.79, 4.98, 27.5], [-0.58, 3.77, 26.35], [-0.09, 5.45, 24.16], [-0.58, 3.77, 21.93], [-1.8, 4.99, 20.81], [-0.11, 5.47, 19.64], [0.13, 0.89, 30.87], [0.62, 2.57, 28.66], [-1.07, 2.08, 27.5], [0.14, 0.87, 26.35], [0.63, 2.55, 24.16], [0.14, 0.88, 21.94], [-1.07, 2.09, 20.78], [0.61, 2.56, 19.65], [-7.84, 11.03, 30.87], [-11.69, 8.36, 28.66], [-9.04, 12.22, 27.5], [-7.83, 11.01, 26.35], [-11.68, 8.35, 24.16], [-7.82, 11.01, 21.96], [-9.03, 12.22, 20.82], [-11.7, 8.34, 19.66], [-10.01, 8.86, 30.87], [-9.52, 10.53, 28.66], [-11.21, 10.05, 27.5], [-10.0, 8.84, 26.35], [-9.51, 10.52, 24.16], [-10.01, 8.84, 21.95], [-11.21, 10.04, 20.78], [-9.48, 10.52, 19.69], [-4.94, 10.31, 30.87], [-8.8, 7.64, 28.66], [-10.48, 7.15, 27.5], [-4.93, 10.29, 26.35], [-8.78, 7.62, 24.16], [-4.93, 10.3, 21.97], [-10.49, 7.14, 20.82], [-8.8, 7.63, 19.68], [-4.22, 7.41, 30.87], [-3.73, 9.09, 28.66], [-5.41, 8.6, 27.5], [-4.2, 7.39, 26.35], [-3.71, 9.07, 24.16], [-4.2, 7.38, 21.99], [-5.41, 8.6, 20.88], [-3.73, 9.1, 19.75], [-7.12, 8.14, 30.87], [-6.62, 9.81, 28.66], [-8.31, 9.33, 27.5], [-7.1, 8.12, 26.35], [-6.61, 9.79, 24.16], [-7.1, 8.11, 21.97], [-8.31, 9.31, 20.86], [-6.62, 9.77, 19.69], [-6.39, 5.24, 30.87], [-5.9, 6.91, 28.66], [-7.59, 6.43, 27.5], [-6.38, 5.22, 26.35], [-5.88, 6.9, 24.16], [-6.38, 5.22, 21.97], [-7.58, 6.45, 20.83], [-5.86, 6.95, 19.7]], "relaxed_positions_A": [[-6.5, 10.82, 8.15], [-8.68, 8.65, 7.53], [-8.67, 8.65, 10.64], [-6.5, 10.82, 11.09], [-6.5, 10.82, 14.34], [-8.69, 8.65, 13.82], [-8.38, 8.96, 16.91], [-6.27, 11.22, 17.37], [-2.16, 6.48, 8.15], [-4.33, 4.3, 7.53], [-4.33, 4.3, 10.64], [-2.15, 6.48, 11.09], [-2.21, 6.43, 14.37], [-4.38, 4.25, 13.81], [-4.02, 4.61, 16.91], [-1.77, 6.72, 17.39], [-6.5, 6.48, 8.15], [-4.33, 8.65, 7.53], [-4.33, 8.65, 10.64], [-6.5, 6.48, 11.09], [-6.46, 6.52, 14.38], [-4.29, 8.7, 13.84], [-4.66, 8.28, 16.96], [-6.88, 6.12, 17.35], [-10.85, 10.82, 8.15], [-8.68, 12.99, 7.53], [-8.67, 12.99, 10.64], [-10.85, 10.82, 11.09], [-10.83, 10.86, 14.29], [-13.0, 8.67, 13.77], [4.33, 4.39, 16.81], [2.18, 2.19, 17.31], [-2.16, 2.13, 8.15], [0.02, 4.3, 7.53], [0.02, 4.3, 10.64], [-2.15, 2.13, 11.09], [-2.14, 2.15, 14.32], [0.03, 4.33, 13.78], [-0.24, 4.05, 16.83], [-2.41, 1.87, 17.36], [-1.31, 6.68, 30.93], [-5.16, 4.01, 28.71], [-2.51, 7.87, 27.55], [-1.3, 6.66, 26.41], [-5.15, 3.99, 24.22], [-1.31, 6.66, 21.99], [-2.53, 7.88, 20.87], [-5.2, 4.02, 19.73], [-3.48, 4.5, 30.93], [-2.99, 6.18, 28.71], [-4.68, 5.69, 27.55], [-3.47, 4.48, 26.41], [-2.98, 6.16, 24.22], [-3.48, 4.49, 21.99], [-4.71, 5.69, 20.87], [-3.07, 6.2, 19.72], [1.59, 5.95, 30.93], [-2.27, 3.28, 28.71], [-3.95, 2.8, 27.55], [1.6, 5.93, 26.41], [-2.25, 3.27, 24.22], [1.59, 5.94, 21.96], [-3.97, 2.82, 20.82], [-2.29, 3.34, 19.7], [2.31, 3.06, 30.93], [2.8, 4.73, 28.71], [1.12, 4.25, 27.55], [2.32, 3.03, 26.41], [2.82, 4.71, 24.22], [2.31, 3.05, 21.97], [1.09, 4.25, 20.8], [2.79, 4.73, 19.67], [-0.59, 3.78, 30.93], [-0.09, 5.45, 28.71], [-1.78, 4.97, 27.55], [-0.57, 3.76, 26.41], [-0.08, 5.44, 24.22], [-0.58, 3.77, 21.96], [-1.8, 4.99, 20.81], [-0.11, 5.48, 19.65], [0.14, 0.88, 30.93], [0.63, 2.56, 28.71], [-1.06, 2.07, 27.55], [0.15, 0.86, 26.41], [0.65, 2.54, 24.22], [0.14, 0.88, 21.96], [-1.07, 2.08, 20.78], [0.6, 2.55, 19.67], [-7.83, 11.02, 30.93], [-11.68, 8.35, 28.71], [-9.02, 12.21, 27.55], [-7.81, 11.0, 26.41], [-11.67, 8.33, 24.22], [-7.83, 11.02, 21.99], [-9.03, 12.22, 20.82], [-11.68, 8.33, 19.68], [-10.0, 8.85, 30.93], [-9.51, 10.52, 28.71], [-11.2, 10.04, 27.55], [-9.99, 8.83, 26.41], [-9.49, 10.51, 24.22], [-10.01, 8.84, 21.99], [-11.2, 10.04, 20.8], [-9.48, 10.51, 19.72], [-4.93, 10.3, 30.93], [-8.78, 7.63, 28.71], [-10.47, 7.14, 27.55], [-4.92, 10.28, 26.41], [-8.77, 7.61, 24.22], [-4.93, 10.3, 22.02], [-10.48, 7.13, 20.85], [-8.81, 7.6, 19.71], [-4.21, 7.4, 30.93], [-3.71, 9.07, 28.71], [-5.4, 8.59, 27.55], [-4.19, 7.38, 26.41], [-3.7, 9.06, 24.22], [-4.21, 7.39, 22.02], [-5.4, 8.61, 20.9], [-3.72, 9.1, 19.78], [-7.11, 8.12, 30.93], [-6.61, 9.8, 28.71], [-8.3, 9.32, 27.55], [-7.09, 8.1, 26.41], [-6.6, 9.78, 24.22], [-7.11, 8.12, 22.01], [-8.31, 9.31, 20.86], [-6.61, 9.77, 19.73], [-6.38, 5.23, 30.93], [-5.89, 6.9, 28.71], [-7.58, 6.42, 27.55], [-6.37, 5.21, 26.41], [-5.87, 6.89, 24.22], [-6.38, 5.23, 22.02], [-7.58, 6.44, 20.87], [-5.86, 6.95, 19.72]], "largest_force_eV_per_A": 0.033}, "run_times": ["structure search with the learned potential PET-MAD and D3 (136 atoms): 166 s on 16 vCPUs (AMD EPYC).", "r²SCAN+rVV10 relaxation of a slab in our DFT code, 5 runs (40 to 136 atoms): 105 to 540 s each on 16 vCPUs (AMD EPYC, Intel Xeon).", "r²SCAN+rVV10 single point of a slab in our DFT code, 5 runs (40 to 136 atoms): 60 to 699 s each on 16 vCPUs (Intel Xeon)."]}